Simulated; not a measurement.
{"formula": "ThSb2", "space_group": "P4/nmm", "property": "plasma frequency and Fermi velocity", "method": {"name": "r²SCAN+rVV10", "program": "The DFT code and BoltzTraP2 26.3.1", "known_error": "In our tests on 28 metals, its plasma frequencies missed the measured ones by 13% in the median and were mostly too high, most of all in the magnets Fe and FeSn, at 1.7 and 2.6 times the measured."}, "notes": ["BoltzTraP2 interpolated the bands from 726 irreducible k-points. The sums over the Fermi surface are at 300 K, without spin–orbit coupling. The plasma frequency is Drude's, unscreened. All electrons are taken to have one mean free path λ, which isn't calculated. Correlations that make electrons heavier are left out."], "structure": {"origin_choice": 2, "cell": {"a": 4.388, "c": 9.179}, "sites": [["Th", "2c", 0.25, 0.25, 0.2773], ["Sb", "2a", 0.75, 0.25, 0], ["Sb", "2c", 0.25, 0.25, 0.6331]], "relaxed_in": "r²SCAN+rVV10", "starting_structure": "a measured one from the Crystallography Open Database"}, "values": {"plasma_frequency_eV": 4.46, "rms_fermi_velocity_1e5_m_per_s": 8.19, "resistivity_times_mean_free_path_1e-16_ohm_m2": 22.5, "lowest_plasma_frequency_eV": 2.75, "highest_plasma_frequency_eV": 5.1, "resistivity_times_mean_free_path_along_best_axis_1e-16_ohm_m2": 18.0, "resistivity_times_mean_free_path_along_worst_axis_1e-16_ohm_m2": 44.6}, "ground_state": {"method": "r²SCAN+rVV10", "program": "dft", "energy_above_hull_meV_per_atom": 0, "magnetic_order": "none"}, "notes_on_the_results": {"notes": ["The plasma frequency is 5.10 eV in the ab plane and 2.75 along c, with a root mean square of 4.46. On their own k-mesh, these sums have 0.33 states per eV and atom at the Fermi level.", "The resistivity times λ is 18.0 × 10⁻¹⁶ Ω m² in the ab plane and 44.6 along c, with a harmonic mean of 22.5."]}, "run_times": {"this_property": ["r²SCAN+rVV10 single point with band energies (6 atoms, 294 k-points, bands at 56 k-points): 13 s on 4 vCPUs (AMD EPYC).", "r²SCAN+rVV10 single point with band energies, 6 runs (6 atoms, 294 k-points): from 8 s (bands at 320 k-points) to 13 s (bands at 726 k-points) on 16 vCPUs (AMD EPYC), summing to 60 s.", "BoltzTraP2, band interpolation and Boltzmann transport, 4 runs (6 atoms, 5 bands): from 8 s (288 irreducible k-points) to 12 s (726 irreducible k-points) on 4 vCPUs (AMD EPYC), summing to 38 s.", "Together these used 19 vCPU-minutes."]}}